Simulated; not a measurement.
{"formula": "Gd2MgCrO6", "space_group": "P-1", "property": "relaxed structure and formation energy", "method": {"name": "r²SCAN+U (U = 1 eV on Cr)", "program": "dft", "known_error": "On oxides and halides with a U in our tests, it missed measured formation enthalpies by 0.03 eV per atom and volumes by 1% on average. Its competing phases and elements may have used any of our builds. Put on one zero, their energies agreed within 0.13 meV per atom in nine of ten, but about one magnetic run in fifty ended in another state."}, "notes": ["A learned potential took the relaxation's first steps, and DFT finished it. No distortion of lower symmetry was looked for, except any that an order of spins or orbitals brings, so the crystal may be unstable against one.", "The hull is built from a list of measured and predicted phases of these elements, in the same method. Most of those were relaxed by a learned potential and then loosely by DFT, which in a few left the potential's cell as it was.", "The energies of the metals with a U, and of O₂, F₂ and Cl₂, each have a shift that is fitted to measured formation enthalpies.", "A label such as O1 counts that element's sites, in the structure's order.", "Our list of phases has no other structure of this formula, so none was compared.", "Its gap is called direct or indirect in the zone of the magnetic cell, which is twice as large as the crystal's primitive cell and folds its bands.", "In our tests on oxides, the gap in r²SCAN with a U missed measured ones by 0.5 eV on average, and was about as often too wide as too narrow.", "r²SCAN+U can choose the wrong magnetic order, or give one to a crystal that really has none."], "caution": "Some of these results are doubtful; see the notes after them.", "structure": {"cell": {"a": 5.345, "b": 5.385, "c": 5.399, "alpha": 119.4, "beta": 90.47, "gamma": 119.25}, "sites": [["Gd", "2i", 0.232, 0.4834, 0.7299], ["Mg", "1a", 0, 0, 0], ["Cr", "1f", 0.5, 0, 0.5], ["O", "2i", 0.198, 0.0002, 0.3187], ["O", "2i", 0.2023, 0.5088, 0.3125], ["O", "2i", 0.3638, 0.094, 0.8387]], "relaxed_in": "r²SCAN+U (U = 1 eV on Cr)", "before_relaxation": {"source": "a calculated one from the Alexandria database", "space_group": "P-1", "cell": {"a": 5.422, "b": 5.463, "c": 5.481, "alpha": 119.56, "beta": 90.64, "gamma": 119.35}, "sites": [["Gd", "2i", 0.2277, 0.4795, 0.7264], ["Mg", "1a", 0, 0, 0], ["Cr", "1f", 0.5, 0, 0.5], ["O", "2i", 0.1952, 0.0007, 0.3205], ["O", "2i", 0.1978, 0.5082, 0.3164], ["O", "2i", 0.3694, 0.1009, 0.8431]]}}, "values": {"formation_energy_eV_per_atom": -3.154, "energy_above_hull_meV_per_atom": 32, "band_gap_eV": 0.87, "gap_is_direct": false, "least_direct_gap_eV": 0.9, "density_g_per_cm3": 7.24, "volume_Å3_per_atom": 11.17, "magnetic_order": "antiferromagnetic", "kind_of_order_is_decided_in_this_method": false, "net_moment_μB_per_formula_unit": 0.0, "dimensions_of_bonding": 3, "is_polar": false, "nearest_neighbours_Å": {"Cr–O": 1.88, "Mg–O": 2.01, "Gd–O": 2.28}, "neighbours": {"Gd": "12 O (5 at 2.28 to 2.37 and 7 at 2.74 to 3.17 Å)", "Mg": "6 O (4 at 2.01 and 2 at 2.07 Å) [MgO₆ octahedron, angles 86 to 94°]", "Cr": "6 O (2 at 1.88, 2 at 1.90 and 2 at 1.95 Å) [CrO₆ octahedron]", "O1": "1 Cr at 1.88 Å, 1 Mg at 2.01 Å and 2 Gd at 2.36 and 2.37 Å", "O2": "1 Cr at 1.95 Å, 1 Mg at 2.01 Å and 4 Gd (2 at 2.33 to 2.35 and 2 at 3.02 to 3.09 Å)", "O3": "1 Cr at 1.90 Å, 1 Mg at 2.07 Å and 3 Gd (1 at 2.28, 1 at 2.74 and 1 at 2.81 Å)"}, "shortest_distances_of_other_pairs_Å": {"Gd–Cr": 3.23, "Gd–Mg": 3.25, "Gd–Gd": 3.62, "Mg–Cr": 3.78}, "lowest_mixture_of_other_formulas": [{"formula": "GdCrO3", "space_group": "Pnma", "share_of_atoms": 0.333, "formation_energy_eV_per_atom": -3.168, "structure_is_from": "the Materials Project"}, {"formula": "Gd2CrO6", "space_group": "C2/c", "share_of_atoms": 0.3, "formation_energy_eV_per_atom": -2.951, "structure_is_by_analogy": true}, {"formula": "MgO", "space_group": "Fm-3m", "share_of_atoms": 0.2, "formation_energy_eV_per_atom": -3.047, "structure_is_from": "the Materials Project"}, {"formula": "Gd2O3", "space_group": "Ia-3", "share_of_atoms": 0.167, "formation_energy_eV_per_atom": -3.81, "structure_is_from": "the Materials Project"}], "energy_above_that_mixture_meV_per_atom": 32}, "notes_on_the_results": {"notes": ["Through its 12 O, Gd shares faces with 6 Gd, 4 Mg and 4 Cr, and corners with 12 Gd. Through its 6 O, Mg shares faces with 8 Gd, and corners with 6 Cr. Through its 6 O, Cr shares faces with 8 Gd, and corners with 6 Mg.", "The formation energy is relative to ferromagnetic hcp Gd, hcp Mg, Cr's fitted energy and O₂'s fitted energy.", "The relaxed crystal is itself among the listed phases, one from Alexandria.", "The magnetic order is undecided, since the lowest states are too close to rank with confidence.", "The gap depends on the order: in r²SCAN+U and on the same k-points, another state, with a net moment of 16.0 μB per formula unit, has a gap that is 0.31 eV narrower.", "Occupations of the d shells' natural orbitals, out of 1 for each spin, with U = 1 eV on Cr: Cr, majority 0.98 × 2, 0.43, 0.36, 0.32 and minority 0.34, 0.32, 0.20, 0.15, 0.14.", "The electrons with a U may settle in several states, and this is the lowest that a search found in this cell."]}, "run_times": {"relaxation_and_ground_state": ["The learned potential PET-OMat, first guess at the structure, which DFT may not use (10 atoms): 11 s on 4 vCPUs (AMD EPYC).", "r²SCAN+U single point, 7 runs (spin-polarised): from 23 s (20 atoms, 24 k-points, light settings) to 53 s (10 atoms, 5×5×5 k-mesh, light settings) on 4 vCPUs (Intel Xeon), summing to 4.3 min.", "r²SCAN+U single point, 22 runs (spin-polarised): from 5 s (10 atoms, 144 k-points, light settings) to 49 s (10 atoms, 384 k-points) on 16 vCPUs, summing to 4.7 min.", "r²SCAN+U search for the lowest filling of the orbitals, 2 runs (spin-polarised, light settings): 32 s (20 atoms, 12 k-points) and 3.9 min (10 atoms, 3×3×3 k-mesh) on 4 vCPUs (Intel Xeon).", "r²SCAN+U relaxation, 5 runs (spin-polarised): from 15 s (10 atoms, 7×7×7 k-mesh, 2 steps) to 54 s (20 atoms, 196 k-points, 6 steps) on 16 vCPUs, summing to 2.8 min.", "r²SCAN+U single point with band energies, 2 runs (20 atoms, 196 k-points, spin-polarised): 21 s (bands at 51 k-points) and 63 s (bands at 286 k-points) on 16 vCPUs.", "Together these used 3.0 vCPU-hours."]}}